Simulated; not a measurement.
{"formula": "BaHf(PO4)2", "space_group": "C2/m", "property": "point defect", "of": {"defect": "Ba vacancy"}, "method": {"name": "HSE06 supercell at one k-point, with the atoms held where r²SCAN left them after a search in PBEsol, and corrected for its size", "program": "VASP 6.6.1, with our DFT code for the band gap and the permittivities, and pydefect 0.10.1 for the correction", "known_error": "This sort of defect wasn't checked systematically, but donors' levels deeper than 0.1 eV were 0.3 eV from measured ones on average, and anion vacancies' 0.5 eV; it binds localised holes less deeply than our study in r²SCAN, by up to 2 eV in the widest gaps."}, "notes": ["Charges from +4 to −2 were calculated, in a supercell of 48 atoms whose images lie 9.5 Å apart. There, at one mean-value k-point, away from Γ, VASP relaxed 42 defect structures with PBEsol, and then, with r²SCAN, the best at each charge that the defect held. A relaxation stops, often at its first step in the second functional, once it is predicted to gain under 4 meV more in the first or 8 meV in the second, and that gain is counted. One that runs out of steps may have up to 50 meV left. The size correction (after Kumagai and Oba) uses a static permittivity of 8.1 to 17.8 by axis.", "Only the nearest neighbours are listed, so longer bonds may be left out.", "The remaining notes are on the crystal's structure and ground state.", "The gap in r²SCAN is typically 20 to 30% too narrow, by our tests."], "caution": "Some of these results are doubtful; see the notes after them.", "structure": {"cell": {"a": 8.546, "b": 5.313, "c": 7.892, "beta": 93.46}, "sites": [["Ba", "2a", 0, 0, 0], ["Hf", "2c", 0, 0, 0.5], ["P", "4i", 0.3636, 0, 0.719], ["O", "4i", 0.2282, 0, 0.5828], ["O", "4i", 0.313, 0, 0.8991], ["O", "8j", 0.0349, 0.2637, 0.3111]], "relaxed_in": "r²SCAN", "starting_structure": "a calculated one from the Materials Project"}, "values": {"host_band_gap_eV": 6.82, "stable_charges": null, "transition_levels": [{"charges": "+1/-2", "above_valence_band_eV": null, "below_conduction_band_eV": null}]}, "ground_state": {"method": "r²SCAN", "program": "our DFT code", "energy_above_hull_meV_per_atom": 0, "magnetic_order": "none"}, "notes_on_the_results": {"notes": ["VASP then ran HSE06 on three of the defect's structures and on the perfect cell, with the atoms held. Those are the states that were stable in r²SCAN or might become so, and the hybrid hasn't tested any other charge. The valence-band top is the perfect cell's highest level, moved by r²SCAN's step from its k-point to the true top, and the gap of 6.8 eV is HSE06's by our DFT code. These values leave out spin–orbit coupling, which narrows the ground state's gap by 0.02 eV.", "As the Fermi level rises through the gap, the defect's charge seems to go from +1 to −2. (+1/−2) isn't settled: at a charge of 0, a further hole may well be held like the one before it, but this method can't show by how much. The charge of +1 may not be stable at all, since the state at a charge of 0 may lie lower.", "Counting from the valence-band top, the study from r²SCAN's energies, in the same gap, has (+1/−1) unsettled at 0.69 eV; (−1/−2) at 2.10 eV. That study's energy at a charge of −1 isn't plain r²SCAN's, whose self-interaction tends to spread a carrier. The trapped hole's energy is taken from its orbital, as calculated in the same structure without that carrier. Not all of that study's levels are settled.", "At a charge of −2, its 10 nearest O (at first 2.83 to 3.18 Å away) move by up to 0.4 Å outwards. At a charge of +1, with one unpaired electron and 71% of the atoms' spin on one O, one O atom nearby moves 2.0 Å, and then has 1 O at 1.33 Å, while one other O atom moves 1.0 Å away from the site.", "At a charge of +1, HSE06 leaves a force of 0.8 eV/Å, net of any in the perfect cell, on an atom, so that state might gain up to some tenths of an eV by relaxing. With self-interaction taken out, the study in r²SCAN traps a hole 2.10 eV from the valence-band top, at a charge of −1. Methods can differ by half an eV or more on such a carrier, even on one structure.", "At a charge of +4, +3, +2 and 0 at least one starting structure didn't settle, or rearranged the whole cell, and is left out. At a charge of 0 or above, the vacancy's holes can bond the anions around it in many ways. So further starting structures brought those anions together, or moved one towards the empty site. The most promising new structures, if any, were also relaxed in r²SCAN, and count where it finds them clearly lower. A still lower one isn't ruled out.", "These further numbers aren't settled. By HSE06's own states, at +1, −1 and −2, (+1/−2) lies 1.26 eV above the valence-band top.", "HSE06 often makes so wide a gap too narrow, by a few tenths of an eV or, in the widest, by over 2 eV, so levels may lie further from one edge or both than is given, and one just inside the true gap may be missed."]}, "run_times": {"this_property": ["Our DFT code, r²SCAN single point (12 atoms, 48 k-points): 9 s on 4 vCPUs (AMD EPYC).", "Our DFT code, HSE06 single point with band energies (12 atoms, 30 k-points, bands at 3 k-points): 56 s on 16 vCPUs (AMD EPYC).", "Our DFT code, r²SCAN single point with band energies (12 atoms, 108 k-points, bands at 4 k-points): 10 s on 4 vCPUs (AMD EPYC).", "Our DFT code, r²SCAN DFPT Γ-point phonons, permittivity and Born charges with their ground state (12 atoms, 48 k-points, further k-points of its own for the field's response): 26 s on 16 vCPUs (AMD EPYC).", "pydefect, finite-size charge corrections, 48 runs: 2 to 4 s each on 4 vCPUs, summing to 1.9 min.", "Its runs, timed or not, include those on the perfect crystal, and the semilocal search for the defect's structures."]}}